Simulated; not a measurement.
{"formula": "EuPt4Ge12", "space_group": "Im-3", "property": "altermagnetism and spin splitting", "method": {"name": "r²SCAN", "program": "dft", "known_error": "Its classing of a given order agreed with a second analysis for all 137 antiferromagnets in our tests, so it is as sure as the calculated order and structure."}, "notes": ["These values belong to the calculated collinear order, which may well not be the real one, and another order would have others.", "In the calculated order, spins are opposed in half of the Eu–Eu pairs at 7.50 Å and in 2/3 at 8.66 Å. The real crystal's pattern can be another.", "The values leave out spin–orbit coupling.", "The remaining notes are on the crystal's structure and ground state.", "r²SCAN puts Eu's filled 4f levels too high, which narrows the gap of a compound of divalent Eu or closes it, and its volume can be 5% too small.", "r²SCAN can choose the wrong magnetic order in a metal."], "caution": "The crystal's structure or ground state is in some doubt; see the notes after the results.", "values": {"is_altermagnet": false, "largest_spin_moment_within_a_sphere_μB": 6.79}, "structure": {"cell": {"a": 8.66}, "sites": [["Eu", "2a", 0, 0, 0], ["Pt", "8c", 0.25, 0.25, 0.25], ["Ge", "24g", 0, 0.1499, 0.3541]], "relaxed_in": "r²SCAN", "starting_structure": "a calculated one from the Materials Project"}, "ground_state": {"method": "r²SCAN", "program": "dft", "energy_above_hull_meV_per_atom": 24, "magnetic_order": "antiferromagnetic"}, "notes_on_the_results": {"notes": ["It isn't an altermagnet, since a translation takes one spin's atoms to the other's, which makes the two spins' bands the same at every k-point. None of the orders that were searched is one.", "The remaining notes are on the crystal's structure and ground state.", "A non-collinear magnetic order, of which none was calculated, is likely to be lower."]}}